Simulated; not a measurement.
{"formula": "GdCrI6", "space_group": "C2", "property": "refractive index and optical absorption", "method": {"name": "r²SCAN+U+rVV10 by independent particles, moved to HSE06's gap, without excitons, local fields, phonons or spin–orbit coupling", "program": "dft", "known_error": "We have no test on magnets, and in our tests on 54 other crystals with direct gaps over 1.2 eV, it missed the refractive index measured below the gap by 3% on average."}, "notes": ["The onsets share the error of HSE06's gap. In our tests on 44 magnetic insulators of 3d metals, HSE06 missed the measured gap, mostly an edge of absorption, by 0.7 eV on average, and was usually too wide.", "Coordinates of k are in the reciprocal axes of the conventional cell.", "The remaining notes are on the crystal's structure and ground state.", "In our tests on five chlorides and bromides, the gap in r²SCAN with a U was up to 1.5 eV too narrow.", "With spin–orbit coupling a gap in r²SCAN+U+rVV10 is usually too narrow, so it needn't be nearer the real one than the gap without.", "r²SCAN+U+rVV10 can choose the wrong magnetic order, or give one to a crystal that really has none."], "caution": "Some of these results are doubtful; see the notes after them.", "structure": {"cell": {"a": 7.275, "b": 12.592, "c": 7.213, "beta": 109.33}, "sites": [["Gd", "2a", 0, 0, 0], ["Cr", "2a", 0, 0.6674, 0], ["I", "4c", 0.2338, 0.8197, 0.2469], ["I", "4c", 0.2287, 0.6695, 0.7613], ["I", "4c", 0.2303, 0.5136, 0.2438]], "relaxed_in": "r²SCAN+U+rVV10 (U = 1 eV on Cr)", "starting_structure": "a calculated one from the Open Quantum Materials Database"}, "values": {"refractive_index_at_long_wavelengths": 2.28, "electronic_permittivity": 5.19, "refractive_index_at_589_nm": 2.83, "refractive_index_at_589_nm_by_polarisation": {"nearly perpendicular to the ab plane": 2.73, "at 5° from a": 2.84, "along b": 2.92}, "birefringence_at_long_wavelengths": 0.064, "birefringence_at_589_nm": 0.19, "abbe_number": null, "onset_of_direct_absorption_at_1_per_μm_eV": 2.08, "onset_above_band_gap_eV": 0.21, "onset_of_direct_absorption_at_10_per_μm_eV": 2.23, "direct_absorption_at_589_nm_per_μm": 2.2, "efficiency_of_an_ideal_solar_cell_0.5_μm_thick_by_direct_absorption_percent": 18.7}, "ground_state": {"method": "r²SCAN+U+rVV10", "program": "dft", "energy_above_hull_meV_per_atom": 30, "magnetic_order": "ferromagnetic", "kind_of_order_is_decided_in_this_method": false}, "notes_on_the_results": {"notes": ["Every transition is moved up by 0.66 eV, which makes the least direct gap 2.05 eV, as in HSE06. The band gap in HSE06 is 1.87 eV, and without phonons nothing is absorbed between the two.", "The transition across r²SCAN+U+rVV10's least direct gap, at a point near k = (0.17, 0, −0.08), is weak: its Kane energy 2|p|²/m is 0.09 eV, as a mean over polarisations. The first transition at that point whose mean Kane energy is 1 eV or more lies 2.29 eV higher.", "The polarisations' onsets lie close together: their spread, from where one reaches 1 per μm to where all do, is 0.03 eV.", "Up to 9 eV, the mean ε₂, smoothed by 0.1 eV, has peaks of 2.8 at 2.4 eV, 5.9 at 4.5 eV and 5.0 at 7.0 eV.", "Light of 589 nm lies above the direct gap, so the index there is the real part of a complex one, which we haven't tested and which can change fast with the wavelength. The mean index doesn't rise from 656 nm to 486, where it is 2.54 and 2.39, so it has no Abbe number.", "Sunlight (AM1.5G) offers 17.9 mA/cm² above the band gap of 1.87 eV, of which a film 500 nm thick on a mirror, with no reflection at its front, absorbs 13.0 by direct transitions. With only the radiative loss of a perfect absorber with that gap, a film's efficiency would be 18.7%.", "In a magnet one shift for all transitions is crude, and those within an ion's own shell, which colour many such crystals, are missing. Local fields would lower the index and the absorption most for light polarised perpendicular to its layers. In our tests on four layered semiconductors, that index less the one within the layers was 0.2 to 0.6 too high, so a large birefringence may be half the real one, and a small one many times too small or of the wrong sign. If p, d or f levels of I form a band edge, spin–orbit coupling mixes them, which can brighten a weak or forbidden transition, though not one that parity forbids. r²SCAN+U+rVV10 misplaces the f levels of Gd, so the transitions from or to them are unreliable.", "Spin–orbit coupling, which is left out, narrows the band gap by an estimated 0.26 eV, and may move the onsets by as much. The absorption at 589 nm could then be much stronger.", "The remaining notes are on the crystal's structure and ground state.", "The magnetic order is undecided, since the lowest states are too close to rank with confidence.", "The gap depends on the order: in r²SCAN+U+rVV10 and on the same k-points, another state, with opposed spins and no net moment, has a gap that is 0.22 eV wider."]}, "run_times": {"this_property": ["HSE06 single point with band energies (8 atoms, 3×3×3 k-mesh, bands at 8 k-points, spin-polarised): 88 s on 16 vCPUs (Intel Xeon).", "r²SCAN+U+rVV10 single point with independent-particle optics (8 atoms, 192 k-points, 142 bands, k·p interpolation between the k-points, spin-polarised): 2.9 min on 16 vCPUs (Intel Xeon).", "r²SCAN+U+rVV10 single point with independent-particle optics (8 atoms, 192 k-points, 1 k-point for the optics, 32 empty bands, spin-polarised): 2.9 min on 16 vCPUs (Intel Xeon).", "Together these used 2.0 vCPU-hours."]}}